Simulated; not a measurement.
{"molecule": "Pd(OAc)2", "what": "The cross section and rate for the ionisation of bis(acetato)palladium by electrons, with its polarisability, in the gas", "formula": "C4H6O4Pd", "ligands": {"OAc": "acetato"}, "about": "Each species is calculated as one molecule in vacuum, in its lowest form found. Molecules are chosen to fill series, and some have never been made.", "series": ["The ions of M(OAc)2, in the gas", "The ions of PdX2, in the gas"], "method": {"structure": "The lowest form found of the neutral, a singlet, from starts that the learned potential OrbMol-v2 proposed. It was relaxed in ωB97X-D3(BJ), in PySCF.", "cross_section": "The binary-encounter-Bethe (BEB) model of Kim and Rudd (Phys. Rev. A 50, 3954), a formula with no fitted constant, on the binding and kinetic energies of Hartree–Fock orbitals from PySCF 2.15.1. Those are in def2-TZVP. The level with the largest share (92%) of the orbital that ωB97X-D3(BJ)'s ion lacks is moved to ωB97M-V's vertical ionisation energy, as is any that lies above that, and the others keep Hartree–Fock's energies, which are often too deep. The rates depend strongly on those levels, so they're rougher than the peak. It's the total over all the ions that a collision gives, but leaves out excitation followed by autoionisation. Orbitals of like energies are listed together. Atoms beyond Ne have that basis uncontracted, and SBKJC core potentials, after Huo and Kim (Chem. Phys. Lett. 319, 576). Ionisation from those cores is left out.", "on_G₀W₀'s_levels": "The same sum, on ωB97X-D3(BJ)'s orbitals in that basis, with their binding energies from PySCF's G₀W₀ (density-fitted, by analytic continuation), and with no level moved. Each estimates a band of the photoelectron spectrum, without spin–orbit coupling, though beyond about 20 eV a real band often breaks up into satellites. Levels that DFT puts deeper than 40 eV only keep DFT's energies, and are marked so. A level's make-up is Löwdin's, in the free atoms' orbitals.", "dipole_and_polarisability": "ωB97M-V without its VV10 term, in PySCF, with all electrons in x2c-TZVPPall and diffuse functions. The polarisability is the electronic part alone, from the dipole in small static fields."}, "checks_against_measurements": ["On 1 measured peak cross section of a transition metal's compound, BEB on Hartree–Fock's levels is off by 0.30 Å² (2.0%), but that is too few to judge. BEB on G₀W₀'s levels is off by 9.7%.", "The rates, and the cross sections away from the peak, aren't checked.", "On 23 measured first photoelectron bands of transition metals' compounds (mostly closed shells), G₀W₀ is off by a mean of 0.25 eV (2.6%) and at most 0.7 eV, which passes the limit of 5% that was set beforehand. Their deeper levels aren't checked.", "On 16 measured polarisabilities (of hydrides, halides, three metallocenes and OsO4), ωB97M-V is off by a mean of 0.31 Å³ (3.6%), which passes the limit of 6% that was set beforehand, as do its trends. It had no case like this one, so this counts as unchecked."], "vertical_ionisation_energy_eV": {"ωB97M-V": 9.63, "PBE0-D3(BJ)": 9.31, "r²SCAN-D4": 9.04, "B2GP-PLYP-D3(BJ)": 9.46}, "Hartree–Fock_orbitals_[binding_eV,kinetic_eV,electrons]": [[12.1, 72.8, 4, "moved to the ionisation energy"], [12.8, 64.4, 4], [13.1, 59.6, 2], [13.1, 81.0, 2], [14.1, 66.7, 2], [14.7, 88.1, 2], [14.9, 76.2, 2], [15.0, 62.1, 2], [15.2, 35.9, 2], [15.7, 33.4, 4], [15.8, 37.9, 2], [17.7, 38.2, 2], [18.3, 45.7, 4], [18.5, 55.6, 2], [19.0, 55.3, 2], [19.5, 53.0, 2], [21.1, 60.3, 4], [27.9, 38.9, 4], [36.1, 77.4, 4], [39.6, 67.2, 4], [71.1, 70.9, 6], [110.7, 44.9, 2], [308.1, 436.0, 8], [559.7, 794.5, 8]], "BEB_cross_section_Å²": {"10 eV": 0.0582, "12 eV": 0.397, "15 eV": 1.28, "20 eV": 4.39, "30 eV": 10.1, "50 eV": 15.8, "70 eV": 17.7, "100 eV": 18.1, "200 eV": 15.6, "500 eV": 9.73, "1000 eV": 6.06}, "its_peak": {"eV": 93, "Å²": 18.2}, "BEB_rate_coefficient_for_Maxwellian_electrons_m³_per_s": {"kT = 2 eV": {"value": 2.4e-16, "with_the_methods'_highest_and_lowest_ionisation_energies": [2.4e-16, 3.2e-16]}, "kT = 3 eV": {"value": 2.2e-15, "with_the_methods'_highest_and_lowest_ionisation_energies": [2.2e-15, 2.6e-15]}, "kT = 5 eV": {"value": 1.6e-14, "with_the_methods'_highest_and_lowest_ionisation_energies": [1.6e-14, 1.8e-14]}, "kT = 10 eV": {"value": 1e-13, "with_the_methods'_highest_and_lowest_ionisation_energies": [1e-13, 1e-13]}}, "on_G₀W₀'s_levels": {"G₀W₀_levels_[binding_eV,kinetic_eV,electrons,make-up]": [[9.7, 73.0, 2, "70% Pd 4d"], [10.0, 83.6, 2, "56% Pd 4d, 43% O 2p"], [10.3, 84.3, 2, "82% Pd 4d"], [11.0, 69.0, 2, "97% O 2p"], [11.0, 87.8, 2, "91% Pd 4d"], [11.6, 63.9, 4, "87% O 2p"], [12.3, 67.5, 2, "56% O 2p, 43% Pd 4d"], [12.6, 71.3, 2, "76% O 2p"], [13.1, 59.4, 2, "42% O 2p, 29% C 2p"], [14.3, 37.1, 4, "44% C 2p, 26% H 1s"], [14.8, 35.0, 4, "50% C 2p, 32% H 1s"], [16.3, 38.7, 4, "47% C 2p, 37% O 2p"], [16.5, 52.7, 4, "52% O 2p, 28% C 2p"], [16.9, 55.3, 4, "49% O 2p, 20% C 2p"], [18.7, 58.7, 4, "37% O 2p"], [24.5, 39.7, 4, "48% C 2s, 24% H 1s"], [30.4, 78.9, 4, "68% O 2s, 26% C 2p"], [33.6, 67.8, 4, "54% O 2s, 25% C 2s"], [61.3, 71.1, 4, "100% Pd 4p", "DFT's"], [62.1, 70.8, 2, "99% Pd 4p", "DFT's"], [96.9, 45.5, 2, "99% Pd 4s", "DFT's"], [281.9, 435.5, 8, "99% C 1s", "DFT's"], [523.6, 793.8, 8, "100% O 1s", "DFT's"]], "BEB_cross_section_Å²": {"10 eV": 0.0244, "12 eV": 0.595, "15 eV": 2.38, "20 eV": 6.62, "30 eV": 13.3, "50 eV": 19.4, "70 eV": 21.3, "100 eV": 21.5, "200 eV": 18.2, "500 eV": 11.2, "1000 eV": 6.95}, "its_peak": {"eV": 87, "Å²": 21.6}, "BEB_rate_coefficient_for_Maxwellian_electrons_m³_per_s": {"kT = 2 eV": 3.8e-16, "kT = 3 eV": 3.4e-15, "kT = 5 eV": 2.4e-14, "kT = 10 eV": 1.3e-13}, "agreement": "Its first level, at 9.72 eV, is within 1% of ωB97M-V's vertical ionisation energy without its spin–orbit shift. Its peak is 19% above that on Hartree–Fock's levels, and its rate at kT = 3 eV is 56% above theirs."}, "in_ωB97M-V": {"dipole_moment_D": 0.17, "mean_polarisability_Å³": 14.1}, "atoms_in_ωB97X-D3(BJ)_Å": "Pd 0.000 0.000 0.000; O 1.194 1.650 -0.092; C 0.524 2.073 -1.090; C 0.828 3.383 -1.745; O -0.436 1.331 -1.481; H 0.289 4.175 -1.202; H 0.485 3.375 -2.788; H 1.904 3.593 -1.685; O 0.436 -1.331 1.481; C -0.532 -2.067 1.098; C -0.887 -3.334 1.809; O -1.196 -1.649 0.094; H -1.562 -3.085 2.643; H -1.407 -4.019 1.127; H 0.017 -3.800 2.223", "run_times": ["ωB97X-D3(BJ) relaxations of a neutral species, with its vibrations, and its single points in four functionals and with spin–orbit coupling, and its ions at that structure, its Hartree–Fock orbitals and its dipole in small fields, in PySCF (15 atoms): 1,147 s on 8 vCPUs (AMD EPYC).", "ωB97X-D3(BJ) single points of a neutral and its cation, with the neutral's Hartree–Fock orbitals and G0W0 levels, in PySCF (15 atoms): 167 s on 8 vCPUs (AMD EPYC)."]}